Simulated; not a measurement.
{"formula": "HfGeO4", "space_group": "I4_1/a", "property": "relaxed structure and ground state", "method": {"name": "optB88-vdW", "program": "VASP 6.6.1", "in_general": "The crystal is relaxed with density functional theory in VASP, a plane-wave PAW code, using optB88-vdW, a nonlocal van der Waals functional, with spin. DFT starts from a learned potential's guess (PET-MAD or PET-OMat) where that lies near the starting structure, and from the starting structure too where the guess goes far. A few collinear magnetic orders are tried wherever a moment survives, and the relaxation keeps the starting symmetry unless such an order lowers it. All this is at 0 K, for perfectly ordered crystals, without zero-point energy, spin–orbit coupling or a Hubbard U. VASP gives the energies, forces and stresses, and our own optimiser moves the atoms and the cell, with the stress corrected for the finite cutoff."}, "values": {"volume_Å3_per_atom": 10.52, "density_g_per_cm3": 8.29, "formation_energy_eV_per_atom": -2.82, "band_gap_eV": 4.1, "least_direct_gap_eV": 4.17, "magnetic_order": "none"}, "structure": {"origin_choice": 2, "cell": {"a": 4.887, "c": 10.576}, "sites": [["Hf", "4a", 0, 0.25, 0.125], ["Ge", "4b", 0, 0.25, 0.625], ["O", "16f", 0.1738, 0.0195, 0.2927]], "relaxed_in": "optB88-vdW", "starting_structure": "a measured one from the Crystallography Open Database", "before_relaxation": {"space_group": "I4_1/a", "origin_choice": 2, "cell": {"a": 4.862, "c": 10.497}, "sites": [["Hf", "4a", 0, 0.25, 0.125], ["Ge", "4b", 0, 0.25, 0.625], ["O", "16f", 0.1739, 0.0178, 0.2919]]}}, "measured": ["Measured at an unlisted temperature: a = 4.862 Å and c = 10.497 Å (Ennaciri et al., Journal of the Less Common Metals, 1986; COD 1001684). The relaxed volume is 1.8% larger. In the measured cell, the relaxed fractional coordinates put every atom within 0.02 Å of its measured place."], "notes_on_the_results": {"notes": ["Relaxed HfGeO₄: space group I4_1/a, 12 atoms in the primitive cell, 10.52 Å³ per atom, 8.29 g/cm³", "Neighbours: Hf has 8 O (4 at 2.14 and 4 at 2.27 Å) [HfO₈ triangular dodecahedron]. Ge has 4 O at 1.79 Å [GeO₄ tetrahedron, angles 104 to 122°]. O has 1 Ge at 1.79 Å and 2 Hf at 2.14 and 2.27 Å. The shortest Hf–Ge distance is 3.46 Å, Hf–Hf 3.60 Å and Ge–Ge 3.60 Å.", "Formation energy: −2.820 eV per atom, from hcp Hf (space group P6_3/mmc), Ge (space group Fd-3m) and O₂ molecules.", "Magnetism: no moments survive from a start with parallel spins.", "Band gap (optB88-vdW): 4.10 eV, indirect, from Γ to a point near k = (0.58, 0.13, 0). The least direct gap is 4.17 eV, at Γ. Here k is in the reciprocal axes of the conventional cell."]}, "run_times": {"this_calculation": ["VASP, optB88-vdW single point, 2 runs (12 atoms): 51 s (36 k-points, spin-polarised, light settings) and 72 s (144 k-points) on 16 vCPUs.", "The learned potential PET-OMat, finite-difference Hessian to precondition DFT's relaxation (12 atoms): 8 s on 4 vCPUs (AMD EPYC).", "VASP, optB88-vdW relaxation (12 atoms, 36 k-points, 3 steps): 1.7 min on 16 vCPUs (Intel Xeon).", "VASP, optB88-vdW single point with band energies (12 atoms, 75 k-points, bands at 114 k-points): 2.4 min on 16 vCPUs (Intel Xeon).", "Together these used 99 vCPU-minutes."]}}